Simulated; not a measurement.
{"property": "how strain changes a point defect's energies", "host": "C11b MoSi2", "formula": "MoSi2", "defect": "Sn on a site of Si", "symbol": "Sn_Si", "method": "Plane-wave PAW DFT, in a supercell of 108 sites with 6×6×4 k-points, Methfessel–Paxton smearing of 0.2 eV and the defect's own symmetry, at 0 K and without vibrations, dispersion or spin–orbit coupling. It started on that site and was rattled and relaxed, and no other site was searched. PBEsol relaxed the atoms to 0.005 eV/Å without strain, and to 0.01 at each strain of the series. r²SCAN and RPBE each moved the atoms again, without strain. Each method has its own lattice and elastic constants, and its cutoff's middle is 390 eV in PBEsol, 450 eV in r²SCAN and 390 eV in RPBE. Each relaxed cell was searched for lower electronic states of that symmetry. A strained one starts from the unstrained structure and magnetic order, so another form may come lower under strain. Dipoles come from the stress less the perfect supercell's, averaged over the defect's own symmetry.", "known_error": "On about 4×4×4 k-points the main method (PBEsol, or RPBE in Fe, Co and Ni) missed 63 measured volumes of solutes and vacancies in elemental metals by just over 25% of their mean size on average, with every clear sign right, which narrowly fails a mark that was set beforehand. It was worst in iron and for both vacancies that were checked, whose contractions came out about twice the measured ones. No compound was checked. The series' departures from straight lines depend on the k-mesh, and are unsure.", "definitions": "Strain and stress are positive in tension. The conventional cell's a lies along x and its b in the plane of x and y, and tensors are listed as xx, yy, zz, yz, xz and xy. The elastic dipole is minus the formation energy's slope in the strain, with the atoms' chemical potentials fixed. The relaxation volume is that energy's slope in the pressure, where 1 Å³ is 6.24 meV/GPa. It's the crystal's change of volume at a fixed number of sites. An atom's listed neighbours are only its nearest, and may leave out bonds that are over about a tenth longer. Under biaxial strain the crystal is a film on the named plane with a free face, and under uniaxial stress a bar along the named direction with free sides, both by linear elasticity.", "notes": ["In this host the slopes under biaxial strain or uniaxial stress may depend on the k-mesh. In three of eight repeats on a finer k-mesh in non-cubic metals, a single defect's slope under biaxial strain or uniaxial stress moved by 12 to 17%, while its volume held."], "host_crystal": {"space_group": "I4/mmm", "a_b_c_Å": {"PBEsol": [3.19, 3.19, 7.82], "r²SCAN": [3.202, 3.202, 7.818], "RPBE": [3.231, 3.231, 7.904]}, "volume_per_atom_Å3": {"PBEsol": 13.27, "r²SCAN": 13.36, "RPBE": 13.75}, "bulk_modulus_GPa": {"PBEsol": 219, "r²SCAN": 218, "RPBE": 198}, "elastic_constants_in_PBEsol_GPa": {"C11": 416, "C12": 121, "C13": 95, "C33": 523, "C44": 206, "C66": 201}}, "structure_in_PBEsol": {"point_group_within_0.04_Å": "4mm", "in_words": "One Sn has 5 Mo at 2.66 to 2.69 Å and 5 Si at 2.67 to 2.69 Å, and lies on a site of Si, which in the perfect crystal has 10 neighbours at a mean 2.61 Å.", "nearest_atoms_Å": ["Sn 0.00 0.00 0.00", "Mo 0.00 0.00 -2.66", "Si 0.00 0.00 2.67", "Si 1.65 -1.65 -1.33", "Si -1.65 1.65 -1.33", "Si -1.65 -1.65 -1.33", "Si 1.65 1.65 -1.33", "Mo -1.64 1.64 1.37", "Mo 1.64 -1.64 1.37", "Mo 1.64 1.64 1.37", "Mo -1.64 -1.64 1.37"]}, "Bader_charges_and_volumes_in_PBEsol": "Sn +0.19 e and 15.2 Å³; the perfect host's Mo +0.04 e and 14.7 Å³; the perfect host's Si -0.02 e and 12.6 Å³", "elastic_dipole_eV": {"PBEsol": [11.3, 11.3, 14.7, 0.0, 0.0, 0.0], "r²SCAN": [11.7, 11.7, 15.5, 0.0, 0.0, 0.0], "RPBE": [11.2, 11.2, 14.7, 0.0, 0.0, 0.0]}, "relaxation_volume_Å3": {"PBEsol": 9.0, "r²SCAN": 9.4, "RPBE": 9.9}, "slopes_of_the_formation_energy": {"meV_per_%_of_biaxial_strain": {"(0 0 1)": {"PBEsol": -173, "r²SCAN": -181, "RPBE": -173}}, "meV_per_%_of_strain_under_uniaxial_stress": {"[1 0 0]": {"PBEsol": -64, "r²SCAN": -69, "RPBE": -65}}}, "agreement_of_the_methods": "Each of the defect's volumes and slopes has 3 methods. Of the 3 that aren't close to zero, they agree on every sign, and their range is a median 7% of the largest size.", "series_in_PBEsol": {"hydrostatic_pressure": {"volume_change_%": [-1.5, 0.0, 1.5], "pressure_GPa": [3.39, 0.0, -3.16], "defect": {"change_in_formation_energy_meV": [188, 0, -181], "mean_distance_from_Sn_to_its_5_nearest_Mo_Å": [2.67, 2.684, 2.697]}}, "biaxial_strain_on_(0 0 1)": {"strain_%": [-2.0, -1.0, 0.0, 1.0, 2.0], "stress_GPa": [-10.84, -5.22, 0.0, 4.82, 9.27], "volume_change_per_unit_strain": 1.64, "defect": {"change_in_formation_energy_meV": [365, 178, 0, -168, -328], "mean_distance_from_Sn_to_its_5_nearest_Mo_Å": [2.661, 2.672, 2.684, 2.695, 2.707]}}, "uniaxial_stress_along_[1 0 0]": {"strain_%": [-1.0, 0.0, 1.0], "stress_GPa": [-3.78, 0.0, 3.65], "volume_change_per_unit_strain": 0.61, "defect": {"change_in_formation_energy_meV": [64, 0, -64], "mean_distance_from_Sn_to_its_5_nearest_Mo_Å": [2.68, 2.684, 2.688]}}}, "run_times": ["PBEsol relaxation, in the DFT code (108 atoms): 24 s on 32 vCPUs (AMD EPYC).", "PBEsol relaxation and search for lower states of the perfect supercell, in the DFT code (108 atoms): 67 s on 32 vCPUs (AMD EPYC).", "PBEsol relaxation and search for lower states, in the DFT code (108 atoms): 159 s on 32 vCPUs (AMD EPYC).", "PBEsol relaxations and searches for lower states under strain of the perfect supercell, in the DFT code, 3 runs (108 atoms): 133 to 243 s each on 32 vCPUs (AMD EPYC).", "PBEsol relaxations and searches for lower states under strain, in the DFT code, 3 runs (108 atoms): 292 to 937 s each on 32 vCPUs (AMD EPYC, Intel Xeon).", "r²SCAN relaxation and search for lower states of the perfect supercell, in the DFT code (108 atoms): 162 s on 32 vCPUs (AMD EPYC).", "r²SCAN relaxation and search for lower states, in the DFT code (108 atoms): 776 s on 32 vCPUs (Intel Xeon).", "RPBE relaxation and search for lower states of the perfect supercell, in the DFT code (108 atoms): 75 s on 32 vCPUs (AMD EPYC).", "RPBE relaxation and search for lower states, in the DFT code (108 atoms): 248 s on 32 vCPUs (AMD EPYC)."]}